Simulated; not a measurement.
{"material": "amorphous SiO₂/largely crystalline HfO₂ with an oxide layer of 50% Ce and 50% Li", "family": "dipole layers between amorphous silica and largely crystalline hafnia", "design": {"dopant": "Li", "codopant": "Ce", "share": 50}, "added_cations_1e14_per_cm2": {"Ce": 3.63, "Li": 3.63}, "method": "Learned potentials made this structure. NEP89 quenched the two films, and PET-MAD relaxed them, and then, with every mass set to 25 u, melted the middle of the stack at 5000 K, held it at 3200 K for 4.5 ps, cooled it to 1400 K in 9 ps and then to 100 K, and relaxed it. r²SCAN at 500 eV (PAW, Γ point, dipole correction) then relaxed it for up to 12 steps, towards 0.12 eV/Å. Atoms tagged 0 stayed where the potentials put them, and those tagged 2 moved as one body. The undoped stacks' and crystalline oxides' values were calculated beforehand in the DFT code, with the same PAW files. A threshold shift is the vacuum step of a blank, which is the same stack with a layer of HfO₂, less this stack's.", "check_against_measurements": "This method missed its check: for six elements, differences between mean shifts were 0.32 V off, where 0.25 was allowed and predicting no change gives 0.44. That supports a large change's direction, and not its size. The other quantities are unchecked. No measured shift was compared for Ce. No measured shift was compared for Li.", "limits": "There is no silicon channel, gate metal or fixed charge, and the layer was put at the interface by hand. The potentials have no explicit long-range electrostatics. PET-MAD's energies favour large dipoles more than r²SCAN's do, so it probably exaggerates differences between layers. The slab's free faces can set its gap. The melt's height is fixed by an assumed volume for each oxide, which the added thickness mostly repeats.", "note": "This is one small glass. Its step scatters from glass to glass by 0.6 to 1.2 V, depending on the layer, so only the mean of many is a prediction. A state's shares are as the DFT code divides it among the atoms, and another division would give other shares.", "zero_of_the_shifts": "The blank only adds HfO₂ to HfO₂, which should shift nothing, yet its vacuum step lies 0.26 ± 0.05 V from that of the stack with no layer, for an unknown cause. So the zero of these shifts is unsure by about that much, and those from the blank were mostly more negative than the measured ones.", "threshold_shift_of_all_cells_V": {"mean": -0.729, "standard_error": 0.064, "cells": 121, "mean_from_the_stack_with_no_layer": -0.467}, "r2SCAN": {"vacuum_step_hafnia_less_silica_eV": -0.356, "slab_gap_eV": 1.208, "highest_filled_state_shares": {"O": 0.95, "Si": 0.0, "Hf": 0.04, "Li": 0.0, "Ce": 0.0}, "lowest_empty_state_shares": {"O": 0.04, "Si": 0.0, "Hf": 0.0, "Li": 0.0, "Ce": 0.96}, "threshold_shift_V": -1.033, "largest_force_left_eV_per_angstrom": 0.097, "dopants": {"Ce": {"effective_coordination_number": 4.67, "oxygen_bond_angstrom": 2.211, "share_of_its_oxygens_on_Si": 0.33, "share_of_its_oxygens_on_Hf": 0.67}, "Li": {"effective_coordination_number": 2.97, "oxygen_bond_angstrom": 1.925, "share_of_its_oxygens_on_Si": 0.36, "share_of_its_oxygens_on_Hf": 0.64}}, "Si_O_Si_bridges": 41, "oxygens_on_one_Si": 14, "O_O_bonds": 0}, "structure_from_the_learned_potentials": {"cell_angstrom": [10.5, 10.5, 28.0], "elements": "O O O Si O O Si Si O O O O O O Si O O Si Si O O O Si O O Si Si Si Si O O O Si Si O O O O O O O O O Si O Si O O O O O O Si Si Si O Si O Si O Si O O Si O Si Si O O O O O O O Hf O O O Hf O O O Hf O O O O Hf Hf Hf O Hf Hf Hf O Hf Hf O Hf O Hf Hf O O O Hf Hf O O O O O Hf O O O Hf O O O Hf Hf O Hf O Hf Hf O O O O O O O O O Hf O O O O O O O O O O Li O Li O O O O O Ce Ce Li O Ce Li Ce", "tags": "001010111011001110000110000011110101011110001100110011000111111100001100212122211211121222112121112111212212211112122212222121111112221122221212111111111111111111", "positions_angstrom": [[1.993, 1.491, 8.683], [4.124, 2.274, 7.286], [1.336, 8.798, 14.834], [9.264, 4.665, 5.762], [8.954, 9.089, 10.037], [5.684, 2.677, 5.254], [4.72, 9.597, 9.298], [2.376, 3.466, 11.011], [8.143, 1.108, 9.957], [8.797, 4.752, 7.316], [5.892, 8.994, 12.366], [0.698, 5.624, 9.221], [2.145, 7.383, 7.746], [10.11, 0.345, 8.438], [5.958, 8.292, 10.88], [7.563, 0.672, 12.783], [3.254, 3.533, 9.629], [0.971, 0.713, 7.675], [4.201, 2.12, 5.68], [4.209, 0.537, 5.318], [8.827, 8.846, 5.771], [2.626, 1.994, 11.631], [8.656, 10.372, 9.052], [0.707, 1.694, 6.392], [6.186, 9.282, 5.751], [2.077, 8.446, 6.513], [9.853, 7.606, 6.081], [4.667, 9.713, 6.139], [6.358, 4.444, 13.471], [2.847, 4.682, 11.948], [5.048, 5.419, 13.289], [6.949, 4.724, 9.296], [0.854, 7.152, 8.71], [7.425, 5.409, 10.744], [7.365, 2.613, 7.385], [4.528, 8.087, 10.027], [4.688, 10.034, 7.727], [3.637, 0.042, 10.031], [10.468, 8.428, 12.421], [0.862, 8.218, 9.935], [1.394, 6.382, 17.123], [10.065, 7.369, 7.707], [2.804, 2.816, 5.107], [7.881, 3.848, 8.303], [5.07, 1.005, 11.849], [5.6, 0.849, 18.022], [1.689, 9.894, 7.118], [1.978, 3.761, 7.384], [2.617, 1.38, 14.686], [7.022, 4.358, 11.92], [3.549, 8.567, 5.838], [7.71, 10.076, 7.774], [3.442, 5.192, 13.395], [10.199, 4.608, 9.97], [2.926, 2.761, 8.253], [8.186, 3.61, 5.088], [1.425, 3.113, 5.999], [6.284, 9.586, 9.881], [6.038, 0.133, 12.836], [5.754, 3.01, 13.937], [3.518, 0.622, 11.554], [0.732, 3.641, 10.794], [6.872, 1.331, 18.92], [10.334, 9.045, 10.941], [9.304, 6.249, 5.345], [7.235, 2.443, 5.763], [7.643, 9.903, 6.164], [7.726, 0.898, 5.472], [9.2, 3.457, 9.312], [6.788, 6.893, 10.901], [0.268, 4.088, 5.428], [0.856, 7.983, 5.53], [8.318, 4.672, 22.859], [9.393, 8.165, 19.198], [1.774, 2.919, 22.483], [0.048, 0.154, 11.337], [8.316, 1.173, 22.855], [0.302, 9.92, 21.098], [9.688, 8.17, 21.384], [5.271, 1.321, 16.568], [6.907, 8.056, 19.035], [0.3, 2.922, 21.096], [5.361, 8.006, 17.554], [1.254, 10.019, 17.302], [9.416, 4.703, 19.197], [3.025, 9.927, 20.9], [4.154, 8.162, 19.266], [1.774, 9.92, 22.485], [1.774, 6.419, 22.479], [7.025, 6.42, 22.487], [6.624, 6.339, 17.215], [2.773, 2.977, 18.63], [4.44, 8.172, 21.382], [2.729, 9.845, 18.709], [3.068, 8.172, 22.851], [8.007, 9.845, 18.838], [8.032, 6.398, 18.802], [9.252, 6.322, 17.107], [7.021, 2.92, 22.484], [5.422, 8.021, 15.451], [8.008, 3.063, 18.752], [0.12, 4.688, 17.387], [0.626, 1.171, 22.911], [2.769, 6.562, 13.913], [3.069, 4.67, 22.85], [9.688, 1.17, 21.384], [0.09, 1.187, 17.528], [5.877, 8.174, 22.912], [5.55, 2.919, 21.094], [0.061, 1.169, 15.445], [9.383, 1.174, 19.23], [0.388, 4.621, 15.35], [4.363, 2.243, 15.134], [3.027, 6.422, 20.896], [6.227, 9.881, 17.73], [5.553, 6.422, 21.097], [4.436, 1.17, 21.384], [0.627, 4.673, 22.909], [5.219, 0.214, 14.241], [8.276, 9.921, 20.9], [7.024, 9.92, 22.484], [9.686, 4.671, 21.384], [8.319, 8.17, 22.857], [5.438, 4.72, 17.709], [0.628, 8.168, 22.91], [2.705, 6.412, 18.791], [1.111, 2.841, 14.859], [1.367, 2.862, 17.014], [0.021, 2.273, 13.167], [1.729, 1.241, 18.936], [6.837, 4.738, 19.246], [8.275, 6.42, 20.901], [0.303, 6.42, 21.09], [5.876, 4.67, 22.908], [3.965, 3.398, 16.984], [1.607, 4.614, 18.879], [4.439, 4.67, 21.38], [5.874, 1.17, 22.91], [3.022, 2.916, 20.896], [3.067, 1.172, 22.859], [4.13, 4.599, 19.291], [8.272, 2.924, 20.9], [1.631, 8.147, 18.975], [5.555, 9.921, 21.091], [9.35, 2.98, 17.227], [9.167, 9.974, 17.226], [6.796, 3.399, 17.127], [7.924, 3.406, 15.662], [2.863, 10.052, 12.592], [2.148, 5.686, 15.531], [9.076, 5.504, 10.772], [3.038, 3.976, 14.453], [4.075, 6.333, 17.334], [3.723, 9.284, 16.984], [7.472, 4.886, 14.5], [3.852, 8.92, 14.714], [9.036, 1.872, 11.681], [7.775, 6.18, 15.708], [4.293, 1.021, 19.024], [0.806, 10.378, 13.648], [1.073, 7.307, 13.442], [0.151, 8.22, 17.221]]}, "structure_after_r2SCAN": {"cell_angstrom": [10.5, 10.5, 28.0], "elements": "O O O Si O O Si Si O O O O O O Si O O Si Si O O O Si O O Si Si Si Si O O O Si Si O O O O O O O O O Si O Si O O O O O O Si Si Si O Si O Si O Si O O Si O Si Si O O O O O O O Hf O O O Hf O O O Hf O O O O Hf Hf Hf O Hf Hf Hf O Hf Hf O Hf O Hf Hf O O O Hf Hf O O O O O Hf O O O Hf O O O Hf Hf O Hf O Hf Hf O O O O O O O O O Hf O O O O O O O O O O Li O Li O O O O O Ce Ce Li O Ce Li Ce", "tags": "001010111011001110000110000011110101011110001100110011000111111100001100212122211211121222112121112111212212211112122212222121111112221122221212111111111111111111", "positions_angstrom": [[1.993, 1.491, 8.683], [4.124, 2.274, 7.286], [1.451, 8.603, 14.741], [9.264, 4.665, 5.762], [8.947, 9.045, 10.005], [5.684, 2.677, 5.254], [4.728, 9.554, 9.28], [2.389, 3.398, 10.998], [8.145, 1.08, 9.957], [8.797, 4.752, 7.316], [5.905, 8.895, 12.324], [0.684, 5.624, 9.229], [2.145, 7.383, 7.746], [10.11, 0.345, 8.438], [5.96, 8.22, 10.832], [7.557, 0.574, 12.746], [3.278, 3.507, 9.63], [0.971, 0.713, 7.675], [4.201, 2.12, 5.68], [4.209, 0.537, 5.318], [8.827, 8.846, 5.771], [2.616, 1.915, 11.603], [8.664, 10.351, 9.046], [0.707, 1.694, 6.392], [6.186, 9.282, 5.751], [2.077, 8.446, 6.513], [9.853, 7.606, 6.081], [4.667, 9.713, 6.139], [6.399, 4.268, 13.452], [2.894, 4.591, 11.94], [5.099, 5.258, 13.324], [6.943, 4.703, 9.292], [0.854, 7.152, 8.71], [7.429, 5.346, 10.75], [7.365, 2.613, 7.385], [4.538, 8.027, 9.97], [4.688, 10.034, 7.727], [3.629, -0.016, 9.999], [10.43, 8.307, 12.389], [0.87, 8.215, 9.926], [1.439, 6.115, 17.082], [10.065, 7.369, 7.707], [2.804, 2.816, 5.107], [7.881, 3.848, 8.303], [5.058, 0.91, 11.833], [5.628, 0.563, 17.954], [1.689, 9.894, 7.118], [1.978, 3.761, 7.384], [2.656, 1.189, 14.635], [7.021, 4.257, 11.884], [3.549, 8.567, 5.838], [7.71, 10.076, 7.774], [3.494, 5.031, 13.397], [10.207, 4.578, 9.97], [2.926, 2.761, 8.253], [8.186, 3.61, 5.088], [1.425, 3.113, 5.999], [6.289, 9.539, 9.865], [6.037, 0.021, 12.795], [5.789, 2.832, 13.887], [3.504, 0.537, 11.526], [0.75, 3.612, 10.784], [6.904, 1.052, 18.842], [10.307, 8.979, 10.936], [9.304, 6.249, 5.345], [7.235, 2.443, 5.763], [7.643, 9.903, 6.164], [7.726, 0.898, 5.472], [9.207, 3.442, 9.294], [6.796, 6.83, 10.892], [0.268, 4.088, 5.428], [0.856, 7.983, 5.53], [8.354, 4.378, 22.778], [9.425, 7.887, 19.11], [1.81, 2.625, 22.402], [0.023, 0.074, 11.35], [8.352, 0.879, 22.773], [0.339, 9.626, 21.016], [9.725, 7.876, 21.303], [5.252, 1.029, 16.512], [6.938, 7.772, 18.96], [0.337, 2.628, 21.014], [5.413, 7.721, 17.484], [1.304, 9.756, 17.211], [9.451, 4.42, 19.116], [3.062, 9.633, 20.818], [4.182, 7.873, 19.176], [1.811, 9.626, 22.404], [1.811, 6.125, 22.398], [7.062, 6.126, 22.406], [6.668, 6.058, 17.132], [2.813, 2.707, 18.569], [4.477, 7.878, 21.3], [2.758, 9.576, 18.643], [3.105, 7.878, 22.77], [8.044, 9.571, 18.759], [8.066, 6.118, 18.729], [9.297, 6.053, 17.044], [7.058, 2.626, 22.402], [5.49, 7.79, 15.377], [8.041, 2.777, 18.67], [0.164, 4.428, 17.352], [0.662, 0.877, 22.83], [2.824, 6.403, 13.904], [3.105, 4.376, 22.768], [9.725, 0.876, 21.302], [0.13, 0.91, 17.461], [5.914, 7.88, 22.83], [5.587, 2.625, 21.012], [0.106, 0.935, 15.355], [9.417, 0.886, 19.144], [0.424, 4.414, 15.302], [4.412, 2.021, 15.086], [3.064, 6.128, 20.814], [6.267, 9.602, 17.656], [5.589, 6.128, 21.016], [4.472, 0.876, 21.302], [0.664, 4.379, 22.828], [5.225, 0.055, 14.196], [8.313, 9.627, 20.819], [7.06, 9.626, 22.402], [9.723, 4.377, 21.303], [8.355, 7.876, 22.776], [5.484, 4.442, 17.631], [0.664, 7.874, 22.829], [2.755, 6.143, 18.718], [1.167, 2.665, 14.832], [1.399, 2.607, 16.948], [0.036, 2.147, 13.147], [1.758, 0.974, 18.862], [6.871, 4.45, 19.164], [8.312, 6.126, 20.82], [0.339, 6.126, 21.008], [5.913, 4.376, 22.827], [3.994, 3.136, 16.904], [1.647, 4.338, 18.83], [4.476, 4.376, 21.298], [5.911, 0.876, 22.829], [3.058, 2.622, 20.815], [3.104, 0.878, 22.778], [4.174, 4.312, 19.206], [8.309, 2.63, 20.818], [1.654, 7.88, 18.901], [5.591, 9.627, 21.01], [9.393, 2.706, 17.147], [9.21, 9.706, 17.145], [6.826, 3.105, 17.042], [8.004, 3.177, 15.624], [2.857, 9.937, 12.526], [2.149, 5.498, 15.48], [9.078, 5.445, 10.793], [3.067, 3.795, 14.411], [4.12, 6.06, 17.252], [3.756, 8.998, 16.911], [7.56, 4.657, 14.449], [3.902, 8.706, 14.7], [9.048, 1.789, 11.694], [7.832, 5.971, 15.648], [4.329, 0.723, 18.962], [0.854, 10.22, 13.63], [1.172, 7.211, 13.343], [0.182, 7.948, 17.177]]}, "run_times": ["melt and quench of 2 cells with the learned potential PET-MAD, 64 runs (162 atoms): 2,129 to 5,358 s each on 4 vCPUs (AMD EPYC, Intel Xeon).", "r²SCAN relaxation, 128 runs (162 atoms): 332 to 5,263 s each on 16 vCPUs (AMD EPYC, Intel Xeon).", "HSE06 single point, 4 runs (162 atoms): 456 to 1,578 s each on 16 vCPUs (AMD EPYC, Intel Xeon)."]}